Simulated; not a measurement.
{"formula": "MoO2(NO3)2", "space_group": "P2_1/c", "property": "electric field gradients and quadrupole couplings", "method": {"name": "r²SCAN+rVV10", "program": "dft", "known_error": "In our tests on 74 crystals, 83 quadrupole couplings of various elements lay typically 10% from the measured ones, and within 25% four times in five, though small ones can be far off."}, "notes": ["The gradients are for atoms at rest. Vzz is the tensor's principal value of largest size. A coupling is the size of eQVzz/h, for the isotope's tabulated quadrupole moment Q (Stone, IAEA, INDC(NDS)-0833, 2021). A site's number counts its element's sites in the structure's order.", "The remaining notes are on the crystal's structure and ground state.", "In a wide-gap oxide of Ti, V, Nb, Ta, Mo or W, the gap in r²SCAN+rVV10 is typically 0 to 15% below the measured edge of absorption, by our tests."], "values": {"sites": {"Mo": {"Vzz_1e21_V_per_m2": 16.7, "asymmetry": 0.61, "isotope": "95Mo", "quadrupole_coupling_size_MHz": 8.86, "highest_NQR_line_MHz": 2.5}, "N1": {"Vzz_1e21_V_per_m2": 1.17, "asymmetry": 0.42, "Vzz_axis": "at 89° to its shortest bond (to O)", "isotope": "14N", "quadrupole_coupling_size_MHz": 0.581, "highest_NQR_line_MHz": 0.497}, "N2": {"Vzz_1e21_V_per_m2": 1.08, "asymmetry": 0.46, "Vzz_axis": "at 89° to its shortest bond (to O)", "isotope": "14N", "quadrupole_coupling_size_MHz": 0.532, "highest_NQR_line_MHz": 0.461}, "O1": {"Vzz_1e21_V_per_m2": -4.09, "asymmetry": 0.66, "isotope": "17O", "quadrupole_coupling_size_MHz": 2.53, "highest_NQR_line_MHz": 0.708}, "O2": {"Vzz_1e21_V_per_m2": 20.1, "asymmetry": 0.1, "isotope": "17O", "quadrupole_coupling_size_MHz": 12.5, "highest_NQR_line_MHz": 3.73}, "O3": {"Vzz_1e21_V_per_m2": 7.95, "asymmetry": 0.35, "isotope": "17O", "quadrupole_coupling_size_MHz": 4.92, "highest_NQR_line_MHz": 1.44}, "O4": {"Vzz_1e21_V_per_m2": 20.6, "asymmetry": 0.08, "isotope": "17O", "quadrupole_coupling_size_MHz": 12.8, "highest_NQR_line_MHz": 3.83}, "O5": {"Vzz_1e21_V_per_m2": 20.1, "asymmetry": 0.13, "isotope": "17O", "quadrupole_coupling_size_MHz": 12.4, "highest_NQR_line_MHz": 3.72}, "O6": {"Vzz_1e21_V_per_m2": 20.7, "asymmetry": 0.11, "isotope": "17O", "quadrupole_coupling_size_MHz": 12.8, "highest_NQR_line_MHz": 3.83}, "O7": {"Vzz_1e21_V_per_m2": -21.1, "asymmetry": 0.59, "isotope": "17O", "quadrupole_coupling_size_MHz": 13.0, "highest_NQR_line_MHz": 3.69}, "O8": {"Vzz_1e21_V_per_m2": -20.9, "asymmetry": 0.67, "isotope": "17O", "quadrupole_coupling_size_MHz": 12.9, "highest_NQR_line_MHz": 3.62}}}, "structure": {"cell": {"a": 8.293, "b": 5.155, "c": 14.61, "beta": 111.8}, "sites": [["Mo", "4e", 0.0618, 0.141, 0.1714], ["N", "4e", 0.2234, 0.6689, 0.9571], ["N", "4e", 0.3541, 0.1283, 0.7736], ["O", "4e", 0.022, 0.6282, 0.733], ["O", "4e", 0.0757, 0.5519, 0.9286], ["O", "4e", 0.1359, 0.0098, 0.0898], ["O", "4e", 0.2092, 0.6103, 0.4113], ["O", "4e", 0.2403, 0.0321, 0.695], ["O", "4e", 0.3037, 0.149, 0.2947], ["O", "4e", 0.3536, 0.5878, 0.0159], ["O", "4e", 0.4872, 0.0265, 0.821]], "relaxed_in": "r²SCAN+rVV10", "starting_structure": "a calculated one from the Materials Project"}, "ground_state": {"method": "r²SCAN+rVV10", "program": "dft", "energy_above_hull_meV_per_atom": 0, "magnetic_order": "none"}, "notes_on_the_results": {"notes": ["By Löwdin's projections, N1's p orbital along the axis of Vzz holds 0.98 electrons, and the two across it 1.06 each on average; N2's p orbital along the axis of Vzz holds 0.98 electrons, and the two across it 1.06 each on average. These counts move charge from anions to cations, so they compare only between sites with like neighbours, and to about 0.03 electron. In our tests an imbalance of under 0.2 electron followed the gradient poorly."]}, "run_times": {"this_property": ["r²SCAN+rVV10 single point with electric field gradients (44 atoms, 72 k-points): 28 s on 16 vCPUs (AMD EPYC).", "r²SCAN+rVV10 single point (44 atoms, 72 k-points): 37 s on 16 vCPUs (AMD EPYC).", "Together these used 17 vCPU-minutes."]}}